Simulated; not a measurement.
{"formula": "RbHBrCl", "space_group": "Cm", "property": "band gap", "method": {"name": "HSE06, without phonons or spin–orbit coupling, but for the values that name the coupling", "program": "dft"}, "notes": ["The change that spin–orbit coupling makes to the gap is from HSE06 made self-consistent with it.", "Coordinates of k are in the reciprocal axes of the conventional cell."], "caution": "The crystal's structure or ground state is in some doubt; see the notes after the results.", "structure": {"cell": {"a": 11.474, "b": 4.732, "c": 4.904, "beta": 105.19}, "sites": [["Rb", "2a", 0, 0, 0], ["H", "2a", 0.3912, 0, 0.2678], ["Br", "2a", 0.5489, 0, 0.5392], ["Cl", "2a", 0.2921, 0, 0.0313]], "relaxed_in": "r²SCAN+rVV10", "starting_structure": "a calculated one from the Alexandria database"}, "values": {"band_gap_eV": 5.89, "gap_type": "direct", "valence_top_at": "Γ", "conduction_bottom_at": "Γ", "least_direct_gap_eV": 5.89, "band_gap_with_spin_orbit_eV": 5.75, "gap_type_with_spin_orbit": "indirect, but nearly direct", "valence_top_with_spin_orbit_at": "near k = (0, 0.07, 0)", "least_direct_gap_with_spin_orbit_eV": 5.77}, "ground_state": {"method": "r²SCAN+rVV10", "program": "dft", "energy_above_hull_meV_per_atom": 48, "band_gap_eV": 5.22, "magnetic_order": "none"}, "notes_on_the_results": {"notes": ["The remaining notes are on the crystal's structure and ground state.", "The crystal's relaxation moved far from the starting structure."], "on_the_method": {"known_error": "In our tests on ten ionic halides to which it gave 4 to 6 eV, HSE06 was 1.1 to 2.6 eV narrower than the measured band gap."}}, "run_times": {"this_property": ["HSE06 single point with band energies (4 atoms, 48 k-points, bands at 5 k-points): 4 s on 16 vCPUs (AMD EPYC).", "r²SCAN+SOC single point with band energies (4 atoms, 48 k-points, with a search for the band edges over many further k-points): 7 s on 16 vCPUs (Intel Xeon).", "HSE06+SOC single point with band energies (4 atoms, 48 k-points, bands at 1 k-point): 12 s on 16 vCPUs (AMD EPYC).", "r²SCAN single point, 2 runs (4 atoms): 5 s (75 k-points) and 7 s (336 k-points) on 4 vCPUs (AMD EPYC).", "r²SCAN single point with band energies, 2 runs (4 atoms, 75 k-points): 5 s (bands at 25 k-points) and 9 s (bands at 139 k-points) on 4 vCPUs (AMD EPYC).", "Together these used 7.9 vCPU-minutes."]}}